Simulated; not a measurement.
{"case": "P in place of Si at the interface of Ti₃SiC₂(0001) on 4H-SiC(0001)", "method": "The results below are calculated by density functional theory, and not measured. Each follows the name of its functional. The learned potential PET-MAD relaxed 71 starting structures. From its lowest and displacements of the best, r²SCAN in our DFT code (PAW, 500 eV, Gaussian smearing of 0.1 eV) relaxed 14 to 0.02 eV/Å on a shifted 4×4 k-mesh, and gave the listed sites' values on 8×8. The slab has a dipole correction. Its two ends are held, at the distance that PET-MAD's relaxation or else the clean cell gave, unless r²SCAN's stress across it was over 0.3 GPa and so reset that. HSE06, also in our DFT code, ran on the whole cell at r²SCAN's structures. Its value is its difference from r²SCAN on 5×5, added to r²SCAN's. Taking that on 4×4 instead moves the energies and shifts that are given by up to 0.02 eV. For 4 of HSE06's sites our DFT code warned that a state with a gap or unpaired electrons might lie lower, which wasn't pursued. Band edges are the bulk crystal's in the same functional, placed in the cell by the potential at its atoms. For the lower density, only each region's lowest site, and any undistorted rival of a distorted one, were relaxed again by r²SCAN in a wider cell, with spin where they had it and values on 3×3. The meshes leave a change of under about 0.03 eV between the densities unresolved. A site has spin only where a moment is given. Nothing has spin–orbit coupling.", "check_against_measurements": "Too few measurements were found to check this method on compounds: r²SCAN missed 5 measured shifts of the barrier, all but one by hydrogen at an unknown density, by 0.06 eV (root mean square), against 0.14 eV for guessing no change. At contacts on Si and Ge the same method failed its checks of both segregation energies and shifts. No measurement tested a segregation or partition energy at a contact on a compound, which site is lowest, the barriers themselves, or any value in HSE06 or at the lower density.", "numerical_checks": "In 24 cases at contacts, r²SCAN single points in VASP came within 0.08 eV of our DFT code's for one segregation energy each and any shift, and a finer k-mesh moved those by up to 0.04 eV. A longer search found no lower site for that energy but for a form of Se in Si that only a dense sheet can take. A slab thinner by a fifth moved four dopants' energies at one contact by up to 0.07 eV from the semiconductor's interior and 0.13 eV from the metal's.", "limits": "This is one ordered interface at 0 K, with one dopant atom in each cell. It has no steps, dislocations, vacancies, clusters or second phases, which can dominate a real sample, and nothing tests whether so much of the dopant would dissolve.", "interface": "Calculated figures here are r²SCAN's, unless another method is named. Ti₃SiC₂ (MAX phase, space group P6_3/mmc, with a = 3.07 and c = 17.68 Å before straining) is laid with its (0001) face on 4H-SiC(0001), and its [1 0 −1 0] direction along the semiconductor's [1 0 −1 0]. The semiconductor has r²SCAN's own lattice, and the contact is strained to fit it, by +0.3% both along that direction and across it. This orientation was picked because it fits a small cell, and needn't be the one in which a real film grows. The 4H-SiC ends in a plane of 4 Si. The next plane has 4 Ti, and the one over it 4 C. The bonds from the semiconductor to the contact, up to 1.2 times the sum of the covalent radii, are 12 Si–Ti of 2.72 Å and 4 C–Ti of 2.70 Å. The contact's interior is taken around its first Si plane, and so has only the Ti sites next to Si. The slab has 23 Å of the semiconductor under 16 Å of the contact. The contact's far face is held on the strained crystal's sites, and is covered by 4 hydrogen atoms, since it turned magnetic when bare. Hydrogen closes every bond of the semiconductor's far face. A thick or doped crystal would screen the semiconductor's polarisation, but this slab doesn't, so an electron's energy falls by 0.024 eV for each Å of depth. The learned potential PET-MAD searched over where the contact begins and how the two lie, and r²SCAN relaxed 3 of its lowest structures. The lowest of those was taken, with chemical potentials in the middle of their range. Short anneals with that potential then found no lower arrangement of the same atoms. The search may have missed a lower structure, and kept only abrupt ones, so any mixing or further reaction of the two crystals is left out. The structure wasn't compared with a measured one.", "definitions": "The segregation energy is that of the cell with P on the lowest site found at the interface, less that with it on the lowest found in one side's interior, both in place of Si. It is negative where the dopant prefers the interface, which reaches from about 3.8 Å under the boundary to 4.1 Å over it. The boundary is the height at which 4H-SiC, below, meets Ti₃SiC₂. The energies in sites count from that lowest site at the interface. Every cell is neutral and has one dopant, so in an interior too the dopants form a sheet. Its carriers can pass to the other side, 1 to 2 nm away, so that reference isn't a bulk crystal's at a set Fermi level. The shift is the doped cell's barrier for electrons less the clean cell's, from the electrostatic potential at the deep atoms of each side, so that it includes any band bending in the first 1 to 2 nm. The barrier for holes changes by as much the other way. A barrier lies between the Fermi level and a band edge of bulk 4H-SiC, and is negative where the Fermi level is in that band. It wasn't tried in place of C or Ti or as an interstitial, where it may lie lower.", "warnings": ["Some of these results are doubtful; see the notes after them."], "dopant_density_in_1e14_per_cm2": 3.05, "segregation_energy_eV": {"from the interior of 4H-SiC": {"r2SCAN": -1.53, "HSE06": -1.51}, "from the interior of Ti₃SiC₂": {"r2SCAN": 1.23, "HSE06": 1.15}}, "electron_barrier_shift_eV": {"r2SCAN": -0.6, "HSE06": -0.66}, "lowest_site_at_the_interface": {"relaxed_in": "r2SCAN", "place": "the first atomic layer of 4H-SiC", "sort": "in place of Si", "height_over_the_boundary_A": -1.0, "neighbours": "3 C at 1.87 Å and 3 Ti at 2.69 to 2.70 Å", "replaces_atom": 48}, "partition_energy_eV": {"inside Ti₃SiC₂ less inside 4H-SiC": {"r2SCAN": -2.76, "HSE06": -2.66}}, "barriers_eV": {"r2SCAN": {"clean": {"for electrons": 1.03, "for holes": 1.57}, "doped": {"for electrons": 0.43, "for holes": 2.17}}, "HSE06": {"clean": {"for electrons": 1.17, "for holes": 1.96}, "doped": {"for electrons": 0.51, "for holes": 2.62}}}, "at_a_lower_density_in_r2SCAN": {"dopant_density_in_1e14_per_cm2": 0.76, "segregation_energy_eV": {"from the interior of 4H-SiC": -1.42, "from the interior of Ti₃SiC₂": 1.3}, "electron_barrier_shift_eV": -0.15, "neighbours_at_the_interface": "3 C at 1.84 to 1.85 Å and 3 Ti at 2.71 Å"}, "sites": [{"relaxed_in": "r2SCAN", "place": "the interior of 4H-SiC", "sort": "in place of Si", "height_over_the_boundary_A": -13.6, "neighbours": "4 C at 1.81 to 1.85 Å", "replaces_atom": 38, "counts_as_the_interface": false, "energy_eV": {"r2SCAN": 1.56}, "raises_the_upper_ends_levels_against_the_lowers_by_eV": {"r2SCAN": 0.72}}, {"relaxed_in": "r2SCAN", "place": "the interior of 4H-SiC", "sort": "in place of Si", "height_over_the_boundary_A": -11.1, "neighbours": "4 C at 1.83 to 1.84 Å", "replaces_atom": 40, "counts_as_the_interface": false, "energy_eV": {"r2SCAN": 1.53, "HSE06": 1.51}, "raises_the_upper_ends_levels_against_the_lowers_by_eV": {"r2SCAN": 0.73}}, {"relaxed_in": "r2SCAN", "place": "the fifth atomic layer of 4H-SiC", "sort": "in place of Si", "height_over_the_boundary_A": -6.1, "neighbours": "4 C at 1.81 to 1.85 Å", "replaces_atom": 44, "counts_as_the_interface": false, "energy_eV": {"r2SCAN": 1.3}, "raises_the_upper_ends_levels_against_the_lowers_by_eV": {"r2SCAN": 0.69}}, {"relaxed_in": "r2SCAN", "place": "the third atomic layer of 4H-SiC", "sort": "in place of Si", "height_over_the_boundary_A": -3.6, "neighbours": "4 C at 1.76 to 1.85 Å", "replaces_atom": 46, "counts_as_the_interface": true, "energy_eV": {"r2SCAN": 0.89, "HSE06": 0.83}, "electron_barrier_shift_eV": {"r2SCAN": -0.74, "HSE06": -0.88}}, {"relaxed_in": "r2SCAN", "place": "the first atomic layer of 4H-SiC", "sort": "in place of Si", "height_over_the_boundary_A": -1.0, "neighbours": "3 C at 1.87 Å and 3 Ti at 2.69 to 2.70 Å", "replaces_atom": 48, "counts_as_the_interface": true, "energy_eV": {"r2SCAN": 0.0, "HSE06": 0.0}, "electron_barrier_shift_eV": {"r2SCAN": -0.6, "HSE06": -0.66}}, {"relaxed_in": "r2SCAN", "place": "the interior of Ti₃SiC₂", "sort": "in place of Si", "height_over_the_boundary_A": 7.8, "neighbours": "6 Ti at 2.64 to 2.66 Å", "replaces_atom": 106, "counts_as_the_interface": false, "energy_eV": {"r2SCAN": -1.23, "HSE06": -1.15}}], "change_in_an_electrons_potential_energy": {"about": "In r²SCAN, with the dopant on that lowest site: the median over the other atoms in slices of 4 Å, against the deep atoms of 4H-SiC.", "height_over_the_boundary_A": [-24, -22, -18, -14, -10, -6, -2, 2, 6, 10, 13, 17], "eV": [0.0, 0.0, 0.0, 0.0, 0.0, 0.02, 0.01, 0.45, 0.56, 0.61, 0.6, 0.59]}, "structures": {"about": "Cartesian positions in Å, both relaxed in r²SCAN. The doped one has the lowest site at the interface, and began from PET-MAD's relaxed structure. Atoms count from 1.", "cell": [[6.1552, 0.0, 0.0], [-3.0776, 5.3306, 0.0], [0.0, 0.0, 56.535]], "boundary_z": 31.9, "held_atoms": [1, 2, 9, 10, 17, 18, 25, 26, 33, 34, 35, 36, 109, 110, 116, 117, 123, 124, 130, 131, 133, 134, 135, 136], "clean": ["C -0.002 3.566 7.616", "Si 1.537 4.454 8.207", "C 1.536 4.454 10.091", "Si -0.002 0.012 10.726", "C -0.003 0.012 12.617", "Si 1.536 4.454 13.245", "C 1.536 4.454 15.129", "Si -0.003 3.566 15.763", "C 1.537 0.900 7.616", "Si 3.075 1.789 8.207", "C 3.075 1.789 10.091", "Si -1.541 2.677 10.726", "C -1.541 2.677 12.617", "Si 3.075 1.789 13.245", "C 3.075 1.789 15.129", "Si 1.536 0.900 15.763", "C 3.075 3.566 7.616", "Si -1.541 4.454 8.207", "C -1.541 4.454 10.091", "Si 3.075 0.012 10.726", "C 3.075 0.012 12.617", "Si -1.541 4.454 13.245", "C -1.541 4.454 15.129", "Si 3.075 3.565 15.763", "C 4.614 0.900 7.616", "Si -0.002 1.789 8.207", "C -0.002 1.789 10.091", "Si 1.536 2.677 10.726", "C 1.536 2.677 12.617", "Si -0.003 1.789 13.245", "C -0.003 1.789 15.129", "Si 4.614 0.900 15.763", "H -0.002 3.566 6.517", "H 1.537 0.900 6.517", "H 3.075 3.566 6.517", "H 4.614 0.900 6.517", "C -0.003 3.565 17.654", "Si 1.536 4.454 18.282", "C 1.536 4.454 20.166", "Si -0.003 0.011 20.800", "C -0.002 0.011 22.691", "Si 1.537 4.453 23.319", "C 1.537 4.453 25.203", "Si -0.002 3.565 25.838", "C -0.001 3.564 27.730", "Si 1.538 4.453 28.356", "C 1.538 4.452 30.233", "Si 0.000 0.010 30.877", "C 1.536 0.900 17.654", "Si 3.075 1.788 18.282", "C 3.075 1.788 20.166", "Si -1.541 2.677 20.800", "C -1.541 2.676 22.691", "Si 3.075 1.788 23.319", "C 3.076 1.788 25.203", "Si 1.537 0.899 25.838", "C 1.538 0.899 27.730", "Si 3.077 1.787 28.355", "C 3.077 1.787 30.232", "Si -1.539 2.675 30.877", "C 3.075 3.565 17.654", "Si -1.542 4.454 18.281", "C -1.541 4.454 20.166", "Si 3.075 0.011 20.800", "C 3.075 0.011 22.691", "Si -1.541 4.453 23.319", "C -1.541 4.453 25.203", "Si 3.076 3.565 25.838", "C 3.076 3.564 27.730", "Si -1.540 4.453 28.356", "C -1.539 4.452 30.233", "Si 3.077 0.010 30.877", "C 4.614 0.900 17.654", "Si -0.003 1.788 18.282", "C -0.003 1.788 20.166", "Si 1.536 2.677 20.801", "C 1.536 2.676 22.691", "Si -0.002 1.788 23.319", "C -0.002 1.788 25.203", "Si 4.615 0.899 25.838", "C 4.615 0.899 27.730", "Si -0.001 1.787 28.355", "C 0.000 1.787 30.232", "Si 1.538 2.675 30.877", "Ti 0.002 0.009 35.308", "Ti 3.081 3.563 37.697", "Ti -1.539 4.452 32.931", "C -1.536 4.451 36.610", "C 3.080 3.563 34.055", "Ti -1.537 2.675 35.308", "Ti 4.619 0.898 37.697", "Ti 0.000 1.787 32.931", "C 0.003 1.786 36.610", "C 4.619 0.898 34.055", "Ti 3.080 0.009 35.308", "Ti 0.003 3.563 37.697", "Ti 1.539 4.452 32.931", "C 1.542 4.451 36.610", "C 0.002 3.563 34.055", "Ti 1.541 2.675 35.308", "Ti 1.542 0.898 37.697", "Ti 3.078 1.787 32.931", "C 3.080 1.786 36.610", "C 1.541 0.898 34.055", "Ti 3.086 3.561 41.746", "Si 0.005 0.009 39.733", "C -1.529 4.449 42.856", "Ti 0.011 0.006 44.130", "Ti -1.525 4.447 46.520", "Si 0.014 0.005 48.549", "C 3.089 3.560 45.419", "Ti 4.625 0.896 41.746", "Si -1.534 2.674 39.733", "C 0.010 1.784 42.856", "Ti -1.528 2.672 44.130", "Ti 0.014 1.782 46.520", "Si -1.525 2.670 48.549", "C 4.628 0.894 45.419", "Ti 0.008 3.561 41.746", "Si 3.082 0.009 39.733", "C 1.548 4.449 42.856", "Ti 3.088 0.006 44.130", "Ti 1.553 4.447 46.520", "Si 3.092 0.005 48.549", "C 0.011 3.560 45.419", "Ti 1.547 0.896 41.746", "Si 1.544 2.674 39.733", "C 3.087 1.784 42.856", "Ti 1.550 2.672 44.130", "Ti 3.092 1.782 46.520", "Si 1.553 2.670 48.549", "C 1.550 0.894 45.419", "H 0.014 0.005 50.035", "H -1.525 2.670 50.035", "H 3.092 0.005 50.035", "H 1.552 2.670 50.035"], "doped": ["C -0.002 3.566 7.601", "Si 1.537 4.454 8.191", "C 1.537 4.454 10.076", "Si -0.002 0.012 10.711", "C -0.002 0.011 12.602", "Si 1.537 4.453 13.229", "C 1.538 4.453 15.114", "Si -0.001 3.564 15.748", "C 1.537 0.900 7.601", "Si 3.075 1.789 8.191", "C 3.076 1.789 10.076", "Si -1.541 2.677 10.711", "C -1.540 2.677 12.602", "Si 3.076 1.788 13.229", "C 3.076 1.788 15.114", "Si 1.538 0.899 15.748", "C 3.075 3.566 7.601", "Si -1.541 4.454 8.191", "C -1.541 4.454 10.076", "Si 3.076 0.012 10.711", "C 3.076 0.011 12.602", "Si -1.540 4.453 13.229", "C -1.540 4.453 15.114", "Si 3.076 3.564 15.748", "C 4.614 0.900 7.601", "Si -0.002 1.789 8.191", "C -0.002 1.789 10.076", "Si 1.537 2.677 10.711", "C 1.537 2.677 12.602", "Si -0.002 1.788 13.229", "C -0.001 1.788 15.114", "Si 4.615 0.899 15.748", "H -0.002 3.566 6.501", "H 1.537 0.900 6.501", "H 3.075 3.566 6.501", "H 4.614 0.900 6.501", "C -0.001 3.564 17.640", "Si 1.538 4.452 18.267", "C 1.538 4.452 20.151", "Si -0.001 0.009 20.787", "C 0.000 0.009 22.679", "Si 1.537 4.450 23.304", "C 1.537 4.449 25.190", "Si 0.000 3.562 25.830", "C 0.001 3.561 27.738", "Si 1.549 4.454 28.337", "C 1.578 4.469 30.217", "P 0.002 0.006 30.912", "C 1.538 0.898 17.639", "Si 3.077 1.787 18.266", "C 3.077 1.786 20.151", "Si -1.539 2.675 20.785", "C -1.539 2.674 22.676", "Si 3.077 1.786 23.302", "C 3.078 1.785 25.185", "Si 1.540 0.897 25.820", "C 1.541 0.896 27.708", "Si 3.079 1.784 28.345", "C 3.079 1.783 30.207", "Si -1.554 2.661 30.907", "C 3.077 3.564 17.639", "Si -1.540 4.452 18.267", "C -1.540 4.452 20.151", "Si 3.077 0.009 20.785", "C 3.077 0.009 22.676", "Si -1.538 4.450 23.304", "C -1.537 4.449 25.190", "Si 3.078 3.561 25.821", "C 3.079 3.559 27.708", "Si -1.546 4.454 28.337", "C -1.573 4.469 30.217", "Si 3.080 0.025 30.906", "C 4.616 0.898 17.639", "Si -0.001 1.787 18.267", "C -0.001 1.786 20.151", "Si 1.538 2.675 20.785", "C 1.538 2.674 22.676", "Si 0.000 1.787 23.304", "C 0.000 1.787 25.190", "Si 4.616 0.897 25.820", "C 4.616 0.896 27.708", "Si 0.001 1.774 28.337", "C 0.002 1.741 30.217", "Si 1.558 2.661 30.907", "Ti 0.006 0.003 35.312", "Ti 3.081 3.558 37.709", "Ti -1.531 4.444 32.937", "C -1.533 4.446 36.614", "C 3.083 3.560 34.066", "Ti -1.532 2.669 35.311", "Ti 4.620 0.893 37.709", "Ti 0.006 1.782 32.937", "C 0.006 1.781 36.614", "C 4.624 0.890 34.066", "Ti 3.083 0.002 35.311", "Ti 0.004 3.559 37.710", "Ti 1.543 4.444 32.936", "C 1.544 4.446 36.614", "C 0.005 3.557 34.065", "Ti 1.543 2.669 35.311", "Ti 1.543 0.894 37.709", "Ti 3.083 1.780 32.945", "C 3.084 1.780 36.612", "C 1.542 0.890 34.066", "Ti 3.087 3.559 41.751", "Si 0.007 0.005 39.735", "C -1.528 4.447 42.860", "Ti 0.012 0.005 44.132", "Ti -1.525 4.447 46.520", "Si 0.014 0.005 48.549", "C 3.090 3.559 45.421", "Ti 4.626 0.894 41.751", "Si -1.533 2.670 39.735", "C 0.011 1.782 42.860", "Ti -1.527 2.670 44.132", "Ti 0.014 1.782 46.520", "Si -1.525 2.670 48.549", "C 4.629 0.894 45.421", "Ti 0.009 3.559 41.751", "Si 3.084 0.006 39.735", "C 1.549 4.447 42.860", "Ti 3.089 0.005 44.132", "Ti 1.553 4.447 46.520", "Si 3.092 0.005 48.549", "C 0.012 3.559 45.421", "Ti 1.548 0.894 41.751", "Si 1.547 2.670 39.735", "C 3.088 1.782 42.860", "Ti 1.550 2.670 44.132", "Ti 3.092 1.782 46.520", "Si 1.553 2.670 48.549", "C 1.551 0.894 45.421", "H 0.014 0.005 50.035", "H -1.525 2.670 50.035", "H 3.092 0.005 50.035", "H 1.552 2.670 50.035"]}, "notes_on_the_results": {"warnings": ["The built-in field brings a band edge of 4H-SiC to r²SCAN's Fermi level deep in the doped slab, where carriers limit the shift.", "The clean cell has a built-in field, so its band edges are followed to the boundary, and in r²SCAN its barriers change by 0.02 eV for each Å by which that is placed differently.", "In r²SCAN a site about halfway to the interior of 4H-SiC differs from the like site there by −0.23 eV, so that reference depends on its depth or its neighbours.", "In r²SCAN P lies lower inside Ti₃SiC₂ than on any site that was found at the interface."]}, "run_times": ["r²SCAN relaxation in our DFT code, 18 runs (136 atoms): 79 to 543 s each on 16 vCPUs (AMD EPYC, Intel Xeon).", "search of the dopant's sites with the learned potential PET-MAD (136 atoms): 211 s on 16 vCPUs (AMD EPYC).", "r²SCAN single point in our DFT code, 21 runs (136 atoms): 80 to 578 s each on 16 vCPUs (AMD EPYC).", "HSE06 single point in our DFT code, 10 runs (136 atoms): 202 to 400 s each on 32 vCPUs (AMD EPYC).", "r²SCAN relaxation in our DFT code, 4 runs (544 atoms): 137 to 822 s each on 32 vCPUs (AMD EPYC).", "r²SCAN single point in our DFT code, 4 runs (544 atoms): 354 to 807 s each on 32 vCPUs (AMD EPYC).", "r²SCAN band edges of a bulk crystal in our DFT code, 2 runs (8 atoms): 7 s each on 16 vCPUs (AMD EPYC).", "HSE06 band edges of a bulk crystal in our DFT code (8 atoms): 13 s on 16 vCPUs (AMD EPYC)."]}